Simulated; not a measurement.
{"formula": "Y4GeSbTe2", "space_group": "P2/m", "property": "orbital make-up of the electronic states", "method": {"name": "r²SCAN+rVV10, with Löwdin's projections of the states", "program": "our DFT code", "known_error": "In our tests on 61 crystals, our DFT code and VASP agreed within 0.05 eV on a centre and 1 point on a share nine times in ten, but another choice of orbitals often changes a share by 10 to 60% of itself, and typically moves a centre by 0.1 eV, or by 0.3 for an early metal's d and 0.7 for a metal's p."}, "notes": ["Our DFT code projects the states on free atoms' orbitals, made orthogonal by Löwdin's method, and our own script averages over energy, so counts and shares are approximate.", "A shell's centre is the mean energy of the middle 80% of its filled states, over all its element's atoms, and its marks are the means around their 10% and 90% points. Its count includes its share of the bonds, so a formally empty shell has one too.", "Energies are from the Fermi level, and states are counted down to −17 eV. A shell may have gaps between its marks, so its centre is a mean and needn't be a level. Weight in a distant band can pull a mark far out, and the centre too.", "Densities of states are of both spins, and are converged to about 5%, except beside narrow peaks and in dips. Those at the Fermi level are averaged over about 0.1 eV, so beside a steep edge they take in its tail.", "The rest of the states lies in shells that aren't named, such as most elements' outer s, or in no orbital, as between the atoms. Most metals' empty p shells aren't projected on, so their neighbours' counts and shares take in part of that weight.", "The d shell of Y is wide enough to take in part of the neighbours' states, so its weight in the filled states and at the Fermi level can be too high.", "These states are calculated without spin–orbit coupling, which would split Sb 5p and Te 5p."], "structure": {"cell": {"a": 7.473, "b": 4.291, "c": 7.508, "beta": 109.31}, "sites": [["Y", "2m", 0.2426, 0, 0.7703], ["Y", "2n", 0.23, 0.5, 0.2244], ["Ge", "1a", 0, 0, 0], ["Sb", "1e", 0.5, 0.5, 0], ["Te", "1f", 0, 0.5, 0.5], ["Te", "1g", 0.5, 0, 0.5]], "relaxed_in": "r²SCAN+rVV10", "starting_structure": "a calculated one from the Alexandria database"}, "values": {"filled_shells": {"Y 4d": {"electrons_per_atom": 2.0, "centre_eV": null, "lower_mark_eV": null, "upper_mark_eV": -0.9}, "Ge 4s": {"electrons_per_atom": 1.4, "centre_eV": -8.39, "lower_mark_eV": -8.6, "upper_mark_eV": -7.5}, "Ge 4p": {"electrons_per_atom": 3.3, "centre_eV": -1.95, "lower_mark_eV": -3.5, "upper_mark_eV": -1.4}, "Sb 5s": {"electrons_per_atom": 1.5, "centre_eV": -9.88, "lower_mark_eV": -10.1, "upper_mark_eV": -9.0}, "Sb 5p": {"electrons_per_atom": 3.9, "centre_eV": -2.91, "lower_mark_eV": -4.4, "upper_mark_eV": -1.9}, "Te 5s": {"electrons_per_atom": 1.6, "centre_eV": -12.42, "lower_mark_eV": -12.8, "upper_mark_eV": -11.8}, "Te 5p": {"electrons_per_atom": 4.6, "centre_eV": -4.07, "lower_mark_eV": -5.2, "upper_mark_eV": -2.6}}, "states_at_the_fermi_level_per_eV_per_atom": 0.25, "mean_states_per_eV_per_atom_in_ranges_from_the_fermi_level": {"−1.5 to 0 eV": 0.19, "−0.3 to 0 eV": 0.21, "0 to 0.3 eV": 0.36, "0 to 1.5 eV": 0.51}, "shares_at_the_fermi_level_percent": {"Y 4d": 82, "Te 5p": 6, "Ge 4p": 4, "Sb 5p": 3, "the rest": 5}, "states_at_the_fermi_level_per_eV_per_atom_of_its_element": {"Y 4d": 0.41, "Ge 4s": 0.002, "Ge 4p": 0.074, "Sb 5s": 0.002, "Sb 5p": 0.065, "Te 5s": 0.002, "Te 5p": 0.056}}, "ground_state": {"method": "r²SCAN+rVV10", "program": "our DFT code", "energy_above_hull_meV_per_atom": 6, "magnetic_order": "none"}, "notes_on_the_results": {"notes": ["Part of Y 4d lies far down, among the s bands, which pull its lower mark down to −8.3 eV, and can pull its centre too, which comes out at −3.10 eV, so neither is given as a value.", "Within 1.5 eV of the Fermi level the density of states, per eV and atom and averaged over about 0.1 eV, is highest (0.83) at the upper end of that range. Within 1.5 eV of the Fermi level it is lowest (0.070) at −0.85 eV."]}, "run_times": {"this_property": ["Our DFT code, r²SCAN+rVV10 single point with density of states (8 atoms, 200 k-points, 1,500-point k-mesh for the density of states): 36 s on 16 vCPUs (AMD EPYC)."]}}